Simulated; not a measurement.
{"formula": "Ba4IrO6", "space_group": "R-3c", "property": "relaxed structure and formation energy", "method": {"name": "r²SCAN", "program": "Our DFT code, and our DFT code for spin–orbit coupling, in r²SCAN's locally collinear form", "known_error": "On oxides and halides in our tests, it missed measured formation enthalpies by 0.07 eV per atom and volumes by 1% on average. Its competing phases and elements may have used any of our builds. Put on one zero, their energies agreed within 0.13 meV per atom in nine of ten, but about one magnetic run in fifty ended in another state."}, "notes": ["A learned potential took the relaxation's first steps, and DFT finished it. No distortion of lower symmetry was looked for, except any that an order of spins or orbitals brings, so the crystal may be unstable against one.", "The values with spin–orbit coupling rest on a further run, with no atom moved and the spins started along c. All the others leave it out. In our tests on six compounds, our DFT code and VASP differed by 0.01 eV per atom on average in the coupling's effect on the formation energy.", "The hull is built from a list of measured and predicted phases of these elements, in the same method. Most of those were relaxed by a learned potential and then loosely by DFT, which in a few left the potential's cell as it was.", "In our tests the cohesive energies of 22 transition metals missed by 0.4 eV per atom on average, and a compound carries its elements' errors in proportion.", "A label such as Ba1 counts that element's sites, in the structure's order.", "The formation energy is relative to bcc Ba, fcc Ir and O₂ molecules.", "Our list of phases has no other structure of this formula, so none was compared.", "The relaxed crystal is itself among the listed phases, one from the Materials Project.", "Its gap is called direct or indirect in the zone of the magnetic cell, which is twice as large as the crystal's primitive cell and folds its bands.", "The magnetic orders were compared without spin–orbit coupling, which is strong on Ir, and can change which is lowest.", "r²SCAN can choose the wrong magnetic order, or give one to a crystal that really has none."], "caution": "Some of these results are doubtful; see the notes after them.", "structure": {"cell": {"a": 10.257, "c": 12.625}, "sites": [["Ba", "6a", 0, 0, 0.25], ["Ba", "18e", 0.3674, 0, 0.25], ["Ir", "6b", 0, 0, 0], ["O", "36f", 0.0219, 0.1764, 0.4065]], "relaxed_in": "r²SCAN", "before_relaxation": {"source": "a calculated one from the Materials Project", "space_group": "R-3c", "cell": {"a": 10.306, "c": 12.727}, "sites": [["Ba", "6a", 0, 0, 0.25], ["Ba", "18e", 0.3668, 0, 0.25], ["Ir", "6b", 0, 0, 0], ["O", "36f", 0.0214, 0.1762, 0.4066]]}}, "values": {"formation_energy_eV_per_atom": -2.383, "energy_above_hull_meV_per_atom": 0, "cohesive_energy_eV_per_atom": 5.32, "band_gap_eV": 0.36, "gap_is_direct": true, "least_direct_gap_eV": 0.36, "density_g_per_cm3": 7.25, "volume_Å3_per_atom": 17.43, "magnetic_order": "antiferromagnetic", "kind_of_order_is_decided_in_this_method": true, "net_moment_μB_per_formula_unit": 0.0, "formation_energy_with_spin_orbit_eV_per_atom": -2.399, "band_gap_with_spin_orbit_eV": 0.44, "dimensions_of_bonding": 3, "is_polar": false, "nearest_neighbours_Å": {"Ir–O": 2.08, "Ba–O": 2.61}, "neighbours": {"Ba1": "6 O at 2.61 Å [distorted BaO₆ trigonal prism]", "Ba2": "8 O at 2.72 to 2.87 Å", "Ir": "6 O at 2.08 Å [IrO₆ octahedron]", "O": "1 Ir at 2.08 Å and 5 Ba at 2.61 to 2.87 Å"}, "shortest_distances_of_other_pairs_Å": {"Ba–Ir": 3.16, "Ba–Ba": 3.77}, "lowest_mixture_of_other_formulas": [{"formula": "Ba5Ir2O9", "space_group": "P321", "share_of_atoms": 0.727, "formation_energy_eV_per_atom": -2.23, "structure_is_by_analogy": true}, {"formula": "BaO", "space_group": "Fm-3m", "share_of_atoms": 0.273, "formation_energy_eV_per_atom": -2.759, "structure_is_from": "the Materials Project"}], "energy_above_that_mixture_meV_per_atom": -9}, "notes_on_the_results": {"notes": ["Through its 6 O, Ba1 shares faces with 2 Ir, edges with 9 Ba, and corners with 6 Ba (Ba–O–Ba 174°). Through its 8 O, Ba2 shares faces with 4 Ba and 2 Ir, edges with 7 Ba, and corners with 6 Ba and 2 Ir. Through its 6 O, Ir shares faces with 8 Ba, and corners with 6 Ba.", "A distortion to a lower symmetry strains the crystal by up to 0.7% and shifts atoms by up to 0.04 Å, which is averaged out in the structure that is given. Before that averaging, Ir has 6 O (2 at 2.05, 2 at 2.06 and 2 at 2.12 Å).", "Spin–orbit coupling changes the gap by at most a third, and on average narrows the direct gaps by under a third of the least one, so the bands are taken not to be inverted by it.", "Without a U, the gap in r²SCAN of a compound with moments on an open d shell can be several times too narrow.", "Spin–orbit coupling takes its largest spin moment from 0.47 to 0.15 μB.", "The two runs' gaps are 0.44 eV with the coupling and 0.37 eV without it. The gap with the coupling is given as it stands, so its difference from the ground state's own gap includes the change of PAW data. With the coupling, single spins ended up to 78° from their starting order and axis, so its changes include that.", "With spin–orbit coupling, Ir's spin density can point many ways within each atom, and r²SCAN has no unique form for that. The run with it takes the locally collinear form, which follows the spin's direction at each point. The gap and Ir's spin can depend strongly on that choice, and on the code. The projected form, which is our DFT code's default and takes only the spin along one axis, tends to give narrower gaps, and the multicollinear form wider ones. None is known to be the most accurate. We haven't tested this form's energies or densities of states against another code."]}, "run_times": {"relaxation_and_ground_state": ["The learned potential PET-MAD, first guess at the structure, which DFT may not use (22 atoms): 11 s on 4 vCPUs (Intel Xeon).", "Our DFT code, r²SCAN single point, 3 runs (22 atoms): from 18 s (32 k-points, spin-polarised) to 42 s (54 k-points, spin-polarised, light settings) on 4 vCPUs, summing to 91 s.", "Our DFT code, r²SCAN single point, 23 runs (spin-polarised): from 8 s (22 atoms, 108 k-points, light settings) to 82 s (44 atoms, 64 k-points) on 16 vCPUs (AMD EPYC), summing to 12 min.", "Our DFT code, r²SCAN relaxation, 6 runs (spin-polarised): from 19 s (22 atoms, 108 k-points, 5 steps) to 1.9 min (44 atoms, 30 k-points, 7 steps) on 16 vCPUs (AMD EPYC), summing to 6.2 min.", "Our DFT code, r²SCAN single point with band energies, 2 runs (44 atoms, 54 k-points, spin-polarised): 96 s (bands at 33 k-points) and 1.9 min (bands at 77 k-points) on 16 vCPUs (AMD EPYC).", "Our DFT code, r²SCAN single point with band energies (44 atoms, 16 k-points, bands at 15 k-points, spin-polarised): 54 s on 16 vCPUs (Intel Xeon).", "Our DFT code, r²SCAN+SOC single point with band energies (44 atoms, 16 k-points, bands at 15 k-points, with a search for the band edges over many further k-points): 5.0 min on 16 vCPUs (Intel Xeon).", "Together these used 7.4 vCPU-hours."]}}